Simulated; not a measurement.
{"property": "how strain changes a hop's barrier", "host": "wurtzite BeO", "formula": "BeO", "defect": "an interstitial Ru", "symbol": "Ru_i", "method": "Plane-wave PAW DFT, in a supercell of 224 sites with one k-point away from Γ, Gaussian smearing of 0.01 eV and no symmetry, at 0 K and without vibrations, dispersion or spin–orbit coupling. The starts are the lowest form and the highest saddle of the lowest path for long-range travel that a search with elastic bands had found in r²SCAN, without strain and with an older build. r²SCAN relaxed the atoms to 0.005 eV/Å without strain, and to 0.01 at each strain of the series. The saddle, to twice those forces, came from a minimum-mode search that tested its curvature and order once but not its ends, and was mostly followed by relaxations across that mode and our own Newton steps along it. HSE06 and PBEsol each moved the atoms again, without strain. Each method has its own lattice and elastic constants, and its cutoff's middle is 570 eV in r²SCAN, 510 eV in HSE06 and 510 eV in PBEsol. Each relaxed cell was searched for lower electronic states. A strained one starts from the unstrained structure and magnetic order, so another form may come lower under strain. Dipoles come from the stress less the perfect supercell's, averaged over the defect's own symmetry. Charged formation energies have Kumagai and Oba's correction, with r²SCAN's static permittivity and its slope in the strain. Their dipoles take the band edge's own slope, in place of the program's estimated offset. A barrier is a plain difference of energies.", "known_error": "This kind missed its check against measurements. The main methods missed five measured migration volumes, all small, by 93% of their mean size on average. Only one was in a host with a gap, germanium, where r²SCAN has the right sign but over twice the size. No saddle's anisotropy was checked. A migration volume can depend on the supercell's size, mostly in oxides and Ge. In r²SCAN a larger supercell changed 13 of 77 migration volumes by over 10% and 0.5 Å³, with a median of 19% among those. Ten of them were among the 32 in oxides, and two among the five in Ge.", "definitions": "Strain and stress are positive in tension. The conventional cell's a lies along x and its b in the plane of x and y, and tensors are listed as xx, yy, zz, yz, xz and xy. The elastic dipole is minus the formation energy's slope in the strain, with the atoms' chemical potentials fixed. The relaxation volume is that energy's slope in the pressure, where 1 Å³ is 6.24 meV/GPa. It's the crystal's change of volume at a fixed number of sites. An atom's listed neighbours are only its nearest, and may leave out bonds that are over about a tenth longer. A charged defect's values depend on where its electrons go, and have the Fermi level tied to the valence band's top unless they name the conduction band. Where a strain splits either edge, dipoles and slopes take its mean. The barrier is the saddle's energy over the lowest form's, which needn't lie beside it, and leaves out the defect's formation. The migration dipole is the saddle's less the mean over the lowest form's orientations, and a positive migration volume means that pressure raises the barrier. Under biaxial strain the crystal is a film on the named plane with a free face, and under uniaxial stress a bar along the named direction with free sides, both by linear elasticity. Slopes are for the printed orientation under each equivalent plane or direction. The series takes at each sign the one that lowers the energy most, as if the defect could turn, and does so for the form and the saddle separately, so it gives the easiest copy of this hop, which needn't be enough for long-range travel. The barrier's slopes hold only while a strain splits the lowest form's orientations by less than kT.", "notes": ["Another saddle on the path lay within 0.15 eV of this one, and could become the highest under strain.", "Another path's top lay within 0.15 eV of this saddle, and could come lower under strain.", "This charge needn't be the stable one at a given Fermi level."], "host_crystal": {"space_group": "P6_3mc", "a_b_c_Å": {"r²SCAN": [2.691, 2.691, 4.371], "HSE06": [2.684, 2.684, 4.357], "PBEsol": [2.692, 2.692, 4.371]}, "volume_per_atom_Å3": {"r²SCAN": 6.85, "HSE06": 6.8, "PBEsol": 6.86}, "bulk_modulus_GPa": {"r²SCAN": 225, "HSE06": 228, "PBEsol": 217}, "elastic_constants_in_r²SCAN_GPa": {"C11": 462, "C12": 125, "C13": 87, "C33": 501, "C44": 149, "C66": 168}, "band_gap_eV": {"r²SCAN": 8.56, "HSE06": 9.65, "PBEsol": 7.52}, "gap_under_pressure_meV_per_GPa": {"r²SCAN": 49.3, "HSE06": 50.0, "PBEsol": 48.1}}, "lowest_form": {"charge": 2, "net_spin_μB": 0, "structure_in_r²SCAN": {"point_group_within_0.1_Å": "3m", "in_words": "One Ru lies between the sites, with 6 O at 2.02 to 2.09 Å, 3 Be at 2.19 Å and 3 Be at 2.43 Å. One Be lies between the sites, with 3 O at 1.52 to 1.67 Å and 1 Ru at 2.19 Å. One Be lies between the sites, with 3 O at 1.52 to 1.66 Å and 1 Ru at 2.19 Å. A site of Be, which in the perfect crystal has 4 neighbours at a mean 1.65 Å, is empty, with 4 O at 1.75 to 1.90 Å from its middle. A second has the same distances. A site of Be, which in the perfect crystal has 4 neighbours at a mean 1.65 Å, is empty, with 3 O at 1.75 Å and 1 O at 1.90 Å from its middle. In all, the count of empty sites is 3, and that of guests and atoms off their own sites 4.", "nearest_atoms_Å": ["Be 0.00 1.68 -0.56", "Be -1.46 -0.84 -0.56", "Ru 0.00 0.00 0.85", "Be 1.46 -0.84 -0.56", "O 2.76 -1.59 -0.35", "O -2.76 -1.59 -0.35", "O 0.00 3.19 -0.35", "O -1.42 0.82 -0.44", "O 0.00 -1.64 -0.44", "O 1.42 0.82 -0.44", "O -1.31 -0.76 2.18", "O 0.00 1.52 2.18", "O 1.31 -0.76 2.18", "Be 1.40 0.81 2.66", "Be 0.00 -1.62 2.65", "Be -1.40 0.81 2.66"]}, "Bader_charges_and_volumes_in_r²SCAN": "Ru +0.86 e and 12.1 Å³; Be +1.75 e and 1.3 Å³; Be +1.75 e and 1.3 Å³; the perfect host's Be +1.76 e and 1.4 Å³; the perfect host's O -1.76 e and 12.3 Å³", "elastic_dipole_eV": {"r²SCAN": [20.7, 20.7, 44.3, 0.0, 0.0, 0.0], "HSE06": [20.8, 20.8, 43.6, 0.0, 0.0, 0.0], "PBEsol": [20.0, 20.0, 41.2, 0.0, 0.0, 0.0]}, "relaxation_volume_Å3": {"r²SCAN": 20.4, "HSE06": 20.0, "PBEsol": 19.9}, "relaxation_volume_with_the_Fermi_level_at_the_conduction_band_Å3": {"r²SCAN": 36.2, "HSE06": 36.0, "PBEsol": 35.3}}, "saddle": {"charge": 2, "net_spin_μB": 0, "structure_in_r²SCAN": {"point_group_within_0.1_Å": "1", "in_words": "One Ru lies between the sites, with 1 O at 1.79 Å, 4 O at 2.00 to 2.31 Å, 2 Be at 2.17 to 2.19 Å and 3 Be at 2.39 to 2.58 Å. One Be lies between the sites, with 2 O at 1.52 to 1.60 Å, 1 Be at 2.08 Å and 1 Ru at 2.17 Å. A site of Be, which in the perfect crystal has 4 neighbours at a mean 1.65 Å, is empty, with 1 O at 1.64 Å, 1 O at 1.80 Å, 1 O at 1.99 Å and 1 O at 2.15 Å from its middle. The host's other largest moves are O by 0.70 Å, Be by 0.57 Å and O by 0.37 Å.", "nearest_atoms_Å": ["Be -0.28 -0.81 0.68", "Ru 0.34 0.69 -0.77", "O -0.07 0.09 1.89", "O -1.39 -0.66 -0.46", "O -0.15 2.26 -0.07", "O 1.48 -0.94 -0.57", "Be -1.47 -2.38 0.01", "O 0.00 -0.02 -2.70", "Be -0.07 1.70 -2.67", "O 2.44 1.62 -0.48", "Be 1.46 -0.84 -2.24", "Be 1.32 2.70 0.23", "Be 2.68 0.03 0.10"]}, "Bader_charges_and_volumes_in_r²SCAN": "Ru +0.80 e and 13.1 Å³; Be +1.75 e and 1.5 Å³", "elastic_dipole_eV": {"r²SCAN": [19.0, 29.8, 37.8, 7.0, -3.6, -6.7], "HSE06": [18.9, 29.8, 36.5, 7.2, -3.6, -6.8], "PBEsol": [17.5, 27.2, 36.7, 6.6, -3.6, -6.4]}, "relaxation_volume_Å3": {"r²SCAN": 20.6, "HSE06": 20.0, "PBEsol": 20.0}, "relaxation_volume_with_the_Fermi_level_at_the_conduction_band_Å3": {"r²SCAN": 36.4, "HSE06": 36.0, "PBEsol": 35.4}}, "hop": {"largest_moves_between_its_ends": "Be by (0.0, -0.8, 0.8) Å, Ru by (-0.1, -0.7, 0.7) Å and Be by (0.0, 0.1, 0.8) Å", "barrier_eV": {"r²SCAN": 3.19, "HSE06": 3.32, "PBEsol": 2.98}, "migration_dipole_eV": {"r²SCAN": [-1.6, 9.2, -6.5, 7.0, -3.6, -6.7], "HSE06": [-1.9, 9.1, -7.1, 7.2, -3.6, -6.8], "PBEsol": [-2.5, 7.2, -4.5, 6.6, -3.6, -6.4]}, "migration_volume_Å3": {"r²SCAN": 0.3, "HSE06": 0.0, "PBEsol": 0.1}, "slopes_of_the_barrier": {"meV_per_%_of_biaxial_strain": {"(0 0 1)": {"r²SCAN": -98, "HSE06": -98, "PBEsol": -64}}, "meV_per_%_of_strain_under_uniaxial_stress": {"[1 0 0]": {"r²SCAN": 30, "HSE06": 32, "PBEsol": 37}, "[1 1 0]": {"r²SCAN": 2, "HSE06": 3, "PBEsol": 15}, "[0 1 0]": {"r²SCAN": -143, "HSE06": -144, "PBEsol": -124}}}, "classical_rates_with_an_assumed_prefactor_of_1e13_per_s": {"at_400_°C": {"log10_of_hops_per_s": {"r²SCAN": -10.9, "HSE06": -11.9, "PBEsol": -9.3}, "factor_at_1_GPa_of_pressure": {"r²SCAN": 0.97, "HSE06": 1.0, "PBEsol": 0.99}, "range_of_the_methods_in_decades": 2.6}}}, "agreement_of_the_methods": "Each of the defect's volumes and slopes has 3 methods. Of the 8 that aren't close to zero, they agree on every sign, and their range is a median 9% of the largest size.", "series_in_r²SCAN": {"hydrostatic_pressure": {"volume_change_%": [-1.5, 0.0, 1.5], "pressure_GPa": [3.47, 0.0, -3.27], "lowest_form": {"mean_distance_from_Ru_to_its_6_nearest_O_Å": [2.045, 2.053, 2.06]}, "saddle": {"mean_distance_from_Ru_to_its_2_nearest_O_Å": [1.892, 1.897, 1.902]}, "barrier_eV": [3.19, 3.188, 3.18]}, "biaxial_strain_on_(0 0 1)": {"strain_%": [-2.0, -1.0, 0.0, 1.0, 2.0], "stress_GPa": [-12.19, -5.82, 0.0, 5.32, 10.16], "volume_change_per_unit_strain": 1.65, "lowest_form": {"mean_distance_from_Ru_to_its_6_nearest_O_Å": [2.041, 2.047, 2.053, 2.059, 2.065]}, "saddle": {"mean_distance_from_Ru_to_its_2_nearest_O_Å": [1.874, 1.885, 1.897, 1.907, 1.92]}, "barrier_eV": [3.383, 3.285, 3.188, 3.079, 2.969]}, "uniaxial_stress_along_[1 0 0]_unless_another_is_named": {"strain_%": [-1.0, 0.0, 1.0], "stress_GPa": [-4.33, 0.0, 4.08], "volume_change_per_unit_strain": 0.62, "lowest_form": {"mean_distance_from_Ru_to_its_6_nearest_O_Å": [2.05, 2.053, 2.055]}, "saddle": {"direction": ["[1 0 0]", null, "[0 1 0]"], "mean_distance_from_Ru_to_its_2_nearest_O_Å": [1.895, 1.897, 1.904]}, "barrier_eV": [3.154, 3.188, 3.044]}}, "run_times": ["r²SCAN relaxation and search for lower states of the perfect supercell, in the DFT code (224 atoms): 176 s on 8 vCPUs (AMD EPYC).", "r²SCAN relaxation and search for lower states, in the DFT code (225 atoms): 292 s on 8 vCPUs (AMD EPYC 9755).", "r²SCAN relaxations and searches for lower states under strain of the perfect supercell, in the DFT code, 4 runs (224 atoms): 192 to 613 s each on 8 vCPUs (AMD EPYC).", "r²SCAN relaxations and searches for lower states under strain, in the DFT code (225 atoms): 2,233 s on 8 vCPUs (AMD EPYC 9755).", "r²SCAN saddle search and search for lower states, in the DFT code (225 atoms): 1,757 s on 8 vCPUs (AMD EPYC 9755).", "r²SCAN saddle searches and searches for lower states under strain, in the DFT code (225 atoms): 6,857 s on 8 vCPUs (AMD EPYC).", "HSE06 relaxation and search for lower states of the perfect supercell, in the DFT code (224 atoms): 24 s on one H200.", "HSE06 relaxation and search for lower states, in the DFT code (225 atoms): 34 s on one H100.", "HSE06 saddle search and search for lower states, in the DFT code (225 atoms): 63 s on one H100.", "PBEsol relaxation and search for lower states of the perfect supercell, in the DFT code (224 atoms): 72 s on 8 vCPUs (AMD EPYC).", "PBEsol relaxation and search for lower states, in the DFT code (225 atoms): 113 s on 8 vCPUs (AMD EPYC 9755).", "PBEsol saddle search and search for lower states, in the DFT code (225 atoms): 259 s on 8 vCPUs (AMD EPYC 9755)."]}